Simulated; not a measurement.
{"formula": "Li2MoOF5", "space_group": "Cm", "property": "relaxed structure and formation energy", "method": {"name": "r²SCAN+U (U = 2.7 eV on Mo)", "program": "dft", "known_error": "On oxides and halides with a U in our tests, it missed measured formation enthalpies by 0.03 eV per atom and volumes by 1% on average. Its competing phases and elements may have used any of our builds. Put on one zero, their energies agreed within 0.13 meV per atom in nine of ten, but about one magnetic run in fifty ended in another state."}, "notes": ["A learned potential took the relaxation's first steps, and DFT finished it. No distortion of lower symmetry was looked for, except any that an order of spins or orbitals brings, so the crystal may be unstable against one.", "The hull is built from a list of measured and predicted phases of these elements, in the same method. Most of those were relaxed by a learned potential and then loosely by DFT, which in a few left the potential's cell as it was.", "The energies of the metals with a U, and of O₂, F₂ and Cl₂, each have a shift that is fitted to measured formation enthalpies.", "In our tests on fluorides of Cr and Co, the method favoured the metal's higher valence by about 0.2 eV per metal atom, which bears on the energy above the hull.", "A label such as F1 counts that element's sites, in the structure's order.", "The formation energy is relative to bcc Li, Mo's fitted energy, O₂'s fitted energy and F₂'s fitted energy.", "Our list of phases has no other structure of this formula, so none was compared.", "The gap in r²SCAN+U may be too narrow, but a U on Mo or W can also open a gap in a crystal that is really a metal.", "r²SCAN+U can choose the wrong magnetic order, or give one to a crystal that really has none.", "A U can give moments to a compound with one d electron that really has none, as it does the metal SrVO₃, and VO₂, whose ions really pair."], "caution": "Some of these results are doubtful; see the notes after them.", "structure": {"cell": {"a": 4.891, "b": 8.585, "c": 4.523, "beta": 90.1}, "sites": [["Li", "4b", 0, 0.1653, 0], ["Mo", "2a", 0.4862, 0, 0.5045], ["O", "2a", 0.2079, 0, 0.7239], ["F", "2a", 0.8247, 0, 0.2364], ["F", "4b", 0.1843, 0.3376, 0.7274], ["F", "4b", 0.3534, 0.1602, 0.2234]], "relaxed_in": "r²SCAN+U (U = 2.7 eV on Mo)", "before_relaxation": {"source": "a guess, made by putting other elements into another crystal's structure, and relaxing or resizing it with learned potentials", "space_group": "Cm", "cell": {"a": 4.905, "b": 8.587, "c": 4.519, "beta": 90.45}, "sites": [["Li", "4b", 0, 0.1658, 0], ["Mo", "2a", 0.4894, 0, 0.4992], ["O", "2a", 0.2117, 0, 0.7135], ["F", "2a", 0.8235, 0, 0.2287], ["F", "4b", 0.186, 0.3377, 0.7215], ["F", "4b", 0.3543, 0.1596, 0.217]]}}, "values": {"formation_energy_eV_per_atom": -2.862, "energy_above_hull_meV_per_atom": 0, "band_gap_eV": 2.79, "gap_is_direct": false, "least_direct_gap_eV": 2.88, "density_g_per_cm3": 3.86, "volume_Å3_per_atom": 10.55, "magnetic_order": "ferromagnetic", "kind_of_order_is_decided_in_this_method": false, "net_moment_μB_per_formula_unit": 1.0, "dimensions_of_bonding": 3, "is_polar": true, "nearest_neighbours_Å": {"Mo–O": 1.69, "Li–F": 1.94, "Mo–F": 1.97}, "neighbours": {"Li": "5 F at 1.94 to 2.13 Å and 1 O at 2.15 Å [LiF₅O octahedron, angles 83 to 96°]", "Mo": "1 O at 1.69 Å and 5 F (2 at 1.97, 2 at 1.98 and 1 at 2.05 Å) [MoOF₅ octahedron, uneven bonds, angles 83 to 97°]", "O": "1 Mo at 1.69 Å and 2 Li at 2.15 Å", "F1": "2 Li at 1.97 Å and 1 Mo at 2.05 Å", "F2": "1 Mo at 1.97 Å and 2 Li at 1.97 and 2.13 Å", "F3": "2 Li at 1.94 and 2.00 Å and 1 Mo at 1.98 Å"}, "shortest_distances_of_other_pairs_Å": {"Li–Li": 2.84, "Li–Mo": 3.57}, "lowest_mixture_of_other_formulas": [{"formula": "Li2MoF6", "space_group": "P4_2/mnm", "share_of_atoms": 0.5, "formation_energy_eV_per_atom": -2.978, "structure_is_from": "the Materials Project"}, {"formula": "Li2MoO2F4", "space_group": "Pbcn", "share_of_atoms": 0.5, "formation_energy_eV_per_atom": -2.696, "structure_is_by_analogy": true}], "energy_above_that_mixture_meV_per_atom": -25}, "notes_on_the_results": {"notes": ["Another state ties with parallel spins, which are shown by convention.", "The lowest orders that were compared lie within 1 meV per magnetic atom of each other, so in this method the crystal would order only below about 10 K, if at all, unless other pairs of spins couple more strongly.", "Through its 1 O and 5 F, Li shares edges with 3 Li, and corners with 6 Mo. Through its 1 O and 5 F, Mo shares corners with 12 Li.", "The relaxed crystal is itself among the listed phases, one built by analogy with a form of Li₂NbOF₅.", "The magnetic order is undecided, since the lowest states are too close to rank with confidence.", "The gap depends on the order: in r²SCAN+U and on the same k-points, another state, with opposed spins and no net moment, has a gap that is 0.07 eV wider.", "Occupations of the d shells' natural orbitals, out of 1 for each spin, with U = 2.7 eV on Mo: Mo, majority 0.98, 0.39, 0.36, 0.34, 0.28 and minority 0.36, 0.30, 0.29, 0.28, 0.15.", "The electrons with a U may settle in several states, and this is the lowest that a search found in this cell.", "The band gap is indirect, from Γ to the zone-boundary point k = (0.5, 0.5, 0). Both edges of the gap belong to the majority spin. The least direct gap within one spin lies at the zone-boundary point k = (0.5, 0.5, 0). Here k is in the reciprocal axes of the conventional cell."]}, "run_times": {"relaxation_and_ground_state": ["The learned potential PET-MAD, first guess at the structure, which DFT may not use (9 atoms): 12 s on 4 vCPUs (Intel Xeon).", "r²SCAN+U single point, 13 runs: from 8 s (9 atoms, 90 k-points, light settings) to 27 s (18 atoms, 48 k-points, spin-polarised, light settings) on 4 vCPUs (Intel Xeon), summing to 4.0 min.", "r²SCAN+U single point, 5 runs (spin-polarised): from 7 s (36 atoms, 40 k-points, light settings) to 21 s (18 atoms, 224 k-points) on 16 vCPUs, summing to 63 s.", "r²SCAN+U search for the lowest filling of the orbitals, 2 runs (9 atoms, 36 k-points, spin-polarised, light settings): 12 to 25 s each on 4 vCPUs (Intel Xeon).", "r²SCAN+U relaxation (9 atoms, 90 k-points, spin-polarised, 6 steps): 17 s on 16 vCPUs (Intel Xeon).", "r²SCAN+U single point with band energies, 2 runs (9 atoms, 448 k-points, spin-polarised): 7 s (bands at 27 k-points) and 15 s (bands at 201 k-points) on 16 vCPUs (AMD EPYC).", "Together these used 46 vCPU-minutes."]}}